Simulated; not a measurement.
{"formula": "BaPd2S4", "space_group": "P2_1/m", "property": "lattice thermal conductivity", "of": {"temperature_K": 300}, "method": {"name": "the phonons' Boltzmann equation with three-phonon, four-phonon and isotope scattering, and wave-like tunnelling between branches, on forces from r²SCAN", "program": "The DFT code, phono3py 4.13 and FourPhonon 1.3, with our own scripts for the force constants", "known_error": "In our test of r²SCAN near 300 K on 44 crystals that are bonded in three dimensions, it lay typically 13% above single crystals' measured values and 50% above polycrystals', and one in ten was off by a factor of 2."}, "notes": ["The crystal is taken as perfectly ordered, and any mixing of its elements on one kind of site, as in a solid solution, would usually lower the conductivity, and greatly if their masses differ widely.", "The conductivity is a mean over directions, for the perfect lattice as it is at 0 K, whether or not that survives to this temperature.", "The force constants were fitted to the forces in 100 randomly displaced supercells, with Born charges found by perturbation theory with r²SCAN.", "The strongest bonds set the cubic forces' share, which says little of a loosely held atom.", "The carriers' medians are weighted by the heat that each mode carries, and that of the free path needn't be the product of the other two. These medians follow whichever modes still carry the heat, so more scattering can raise them.", "Branches are counted from the lowest at each wavevector.", "The phonons' mesh has 567 wavevectors, and a listed mode's share of the heat is that of all its equivalent wavevectors together. The modes nearest Γ also stand for the longer waves that the mesh misses, so their shares, and those of the lowest frequencies, depend on the mesh.", "Tunnelling between branches is in the conductivity, and is left out of the shares of the heat and of the medians.", "The grains' walls are taken to scatter every phonon. The values by axis within one grain have the bulk crystal's tunnelling.", "An element's sites are numbered in the order in which the structure lists them.", "Wavevectors q are in the reciprocal axes of the conventional cell."], "values": {"conductivity_W_per_m_K": 2.8, "conductivity_by_axis_W_per_m_K": {"a": 2.6, "b": 3.7, "c": 2.2}, "principal_conductivities_W_per_m_K": [2.0, 2.7, 3.7], "isotopically_pure_conductivity_W_per_m_K": 2.8, "conductivity_in_100_nm_grains_W_per_m_K": 2.0, "conductivity_by_axis_within_one_100_nm_grain_W_per_m_K": {"a": 1.9, "b": 2.9, "c": 1.3}, "frequency_below_which_heat_is_carried_in_100_nm_grains_cm-1": {"50%": 50, "90%": 166}, "percent_of_heat_by_the_lowest_three_branches_in_100_nm_grains": 57, "lattice_thermal_diffusivity_mm2_per_s": 1.7, "isochoric_heat_capacity_MJ_per_m3_K": 1.67, "heat_carriers": {"median_free_path_nm": 30, "median_speed_km_per_s": 2.0, "median_lifetime_ps": 14, "percent_of_heat_capacity_that_carries_half_the_heat": 1.3}, "frequency_below_which_heat_is_carried_cm-1": {"50%": 41, "90%": 131}, "percent_of_heat_by_frequency_cm-1": {"0 to 20": 15, "20 to 40": 33, "40 to 60": 20, "60 to 80": 6, "80 to 100": 6, "100 to 120": 7, "120 to 140": 5, "140 to 160": 1, "160 to 180": 3, "180 to 200": 2, "over 200": 4}, "percent_of_heat_by_branch": {"1": 22, "2": 25, "3": 20, "4": 3, "5": 1, "6": 1, "7 to 42": 27}, "modes_that_carry_the_most_heat": [{"branch": 3, "at": "q = (0, 0, 1/7)", "equivalent_wavevectors": 2, "frequency_cm-1": 25, "speed_km_per_s": 3.5, "lifetime_ps": 49, "percent_of_heat": 2.1}, {"branch": 2, "at": "q = (0, 0, 1/7)", "equivalent_wavevectors": 2, "frequency_cm-1": 15, "speed_km_per_s": 2.3, "lifetime_ps": 100, "percent_of_heat": 2.0}, {"branch": 3, "at": "q = (1/9, 1/9, 0)", "equivalent_wavevectors": 4, "frequency_cm-1": 32, "speed_km_per_s": 4.0, "lifetime_ps": 23, "percent_of_heat": 2.0}, {"branch": 2, "at": "q = (0, 1/9, 1/7)", "equivalent_wavevectors": 4, "frequency_cm-1": 21, "speed_km_per_s": 2.4, "lifetime_ps": 56, "percent_of_heat": 1.8}, {"branch": 2, "at": "q = (1/9, 0, 0)", "equivalent_wavevectors": 2, "frequency_cm-1": 13, "speed_km_per_s": 2.2, "lifetime_ps": 120, "percent_of_heat": 1.8}, {"branch": 3, "at": "q = (1/9, 1/9, −1/7)", "equivalent_wavevectors": 4, "frequency_cm-1": 40, "speed_km_per_s": 4.0, "lifetime_ps": 19, "percent_of_heat": 1.7}, {"branch": 3, "at": "q = (0, 1/9, 0)", "equivalent_wavevectors": 2, "frequency_cm-1": 24, "speed_km_per_s": 4.2, "lifetime_ps": 34, "percent_of_heat": 1.7}, {"branch": 2, "at": "q = (0, 1/9, 0)", "equivalent_wavevectors": 2, "frequency_cm-1": 13, "speed_km_per_s": 2.5, "lifetime_ps": 98, "percent_of_heat": 1.7}], "heat_capacity_weighted_anharmonic_linewidth_percent_of_frequency": 1.5, "cubic_forces_at_classical_thermal_displacements_percent_of_harmonic": 18, "four_phonon_percent_of_heat_carrying_phonons_scattering": 8, "tunnelling_percent_of_conductivity": 5}, "structure": {"cell": {"a": 6.753, "b": 6.82, "c": 7.269, "beta": 110.05}, "sites": [["Ba", "2e", 0.285, 0.25, 0.4945], ["Pd", "2a", 0, 0, 0], ["Pd", "2e", 0.517, 0.25, 0.0109], ["S", "2e", 0.0263, 0.25, 0.7876], ["S", "2e", 0.7964, 0.25, 0.5094], ["S", "4f", 0.3675, 0.0046, 0.1443]], "relaxed_in": "r²SCAN", "starting_structure": "a calculated one from the Materials Project"}, "ground_state": {"method": "r²SCAN", "program": "dft", "energy_above_hull_meV_per_atom": 0, "magnetic_order": "none"}, "notes_on_the_results": {"notes": ["The direction of the lowest principal value lies 9° from the normal to a and b.", "The conductivity would be 8% higher without four-phonon scattering, and unchanged in the relaxation-time approximation.", "Our own correction for the longest sound waves, which phono3py's mesh samples poorly, gives 11% of the conductivity.", "Tunnelling isn't calculated again for the mean values without four-phonon scattering, with one isotope of each element and in grains, but is held at 0.13 W/(m K).", "By the fitted force constants, the lowest optical mode at Γ is 58 cm⁻¹, moving the atoms mostly along b, with 65% of its kinetic energy on Ba and 26% on Pd (17% on Pd1); and the lowest mode of the waves that double the cell, at q = (1/2, 0, 1/2), is 36 cm⁻¹, with 36% of its kinetic energy on Pd (35% on Pd1), 34% on S (18% on S3) and 30% on Ba. Under 40 cm⁻¹ the fit can be off by tens of cm⁻¹, and can hide a weak instability.", "A separate calculation of its harmonic spectrum, by frozen waves, found no imaginary mode at its own wavevectors.", "The remaining notes are on the crystal's structure and ground state.", "At its size, the gap in r²SCAN is typically 20 to 40% too narrow, by our tests, and can be under half the real one."]}, "run_times": {"this_property": ["Drawing of randomly displaced supercells: 2 s on 4 vCPUs (AMD EPYC).", "r²SCAN single point, 102 runs: from 9 s (56 atoms, 4 k-points) to 40 s (70 atoms, 9 k-points) on 16 vCPUs, summing to 30 min.", "r²SCAN single point, 2 runs (42 atoms, 6 k-points): 27 to 28 s each on 4 vCPUs (AMD EPYC).", "r²SCAN DFPT permittivity and Born charges with their ground state (14 atoms, 72 k-points, further k-points of its own for the field's response): 42 s on 16 vCPUs (AMD EPYC).", "phono3py and FourPhonon, phonon Boltzmann transport with three-phonon scattering and randomly sampled four-phonon processes, after a fit of force constants to given forces (14 atoms, 567 three-phonon q-points): 5.0 min on 16 vCPUs (Intel Xeon).", "Together these used 9.5 vCPU-hours."]}}